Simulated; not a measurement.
{"property": "capture of carriers at a defect's level", "host": "diamond", "formula": "C", "space_group": "Fd-3m", "defect": "O on a site of C next to Sn on a site of C", "symbol": "O_C–Sn_C", "level": "(0/-1)", "method": "Every value is calculated by DFT, and not measured, in our plane-wave PAW DFT code. Each is under its method's name: the screened hybrid HSE06; DD-r²SCAN, which is r²SCAN with a share of 1/ε∞ = 0.173 of unscreened exact exchange; the middle-range hybrid HISS; or plain r²SCAN, whose gap is too narrow. The cell has 216 sites, on r²SCAN's lattice, with a shifted 2×2×2 k-mesh and smooth cutoffs centred on 510 eV (HSE06 and HISS) and 540 eV (DD-r²SCAN and r²SCAN). Each charge's start came from a search of many sites, shapes and spins in r²SCAN and HSE06, on an earlier build, or from further HSE06 relaxations that bettered it. HSE06 relaxed those starts. To find two states that a downhill path joins, one charge's structure is then given the other charge and relaxed. Each method relaxed both states at those spins, and followed each along the line through the minima, with closed shells kept unpolarised. Lower electronic states were searched for at both minima's structures, and not at the other points. The points take a looser SCF tolerance than the default, which moved a test's energy by under 0.2 meV. Where the carrier leaves its orbital on the defect, the difference of the two curves is extended as a straight line. Levels have Kumagai and Oba's correction (Phys. Rev. B 89, 195205), and count from that method's own band edges. Cross-sections follow Alkauskas, Yan and Van de Walle (Phys. Rev. B 90, 075202), on each method's anharmonic curves. All take HSE06's electron–phonon coupling with the bands within 26 meV of the edge, uncorrected for the cell's charge, and a point charge's Sommerfeld factor at HSE06's harmonic mean mass. That analysis is by our own code. There is no spin–orbit coupling, dispersion term, vibrational entropy or narrowing of the gap by vibrations.", "lab_check": {"result": "This kind missed most of the marks that were set before it was compared with measurements. Only its levels passed. The figures are HSE06's, mostly for Si, Ge and GaN, and no gate oxide or silicon nitride was checked.", "levels": "Passed in HSE06 and DD-r²SCAN, and missed in the other two. 55 of 57 were found, and missed by 0.13 eV on average (10% of the gap), and by up to 0.67. DD-r²SCAN's missed by 0.13, HISS's by 0.18 and r²SCAN's by 0.28. Differences within a host missed by 0.14 eV, which is 90% of their mean size, though those over 0.2 eV had the right sign in 93% of pairs. The only three in oxides (Ga₂O₃ and ZnO) were all about 0.4 eV too shallow (34 to 71% of their depth). HSE06's gaps of GaN and AlN are 8% too narrow, and the other hybrids' 5 to 16% too wide. Oxides' gaps may be further off.", "relaxation_energies": "Missed. 20 were too large by 0.17 eV on average (53% of the measured mean), as an offset and not a factor, and the other hybrids' were larger still. In GaN about 0.07 eV of that comes from how the measured ones are defined. Changes within a host were good to 28%, and those over 0.1 eV had the right sign in 96% of pairs. Ten phonon energies were 37% too low, largely as they leave out the ions beyond the cell.", "light": "Missed. All 16 energies were too low, by 0.45 eV on average (17%; DD-r²SCAN's missed by 12% and HISS's by 11%) and by up to 1.3 in ZnO, though changes over 0.2 eV within a host all had the right sign. Ten widths in GaN were within 11% on average, but their order was unreliable.", "cross_sections": "Missed badly. 30 of 44 got a value. The 16 that release under three times their relaxation energy were off by a median factor of 10, and by up to 10⁵. The other 14 were off by a median factor of about 6,000, and by up to 10¹⁰ or more, nearly all too low, as were all 7 at attractive centres.", "barriers": "Missed. The cross-sections' own had a value for only 11, which missed by 0.02 eV on average, or as much as their size. Of the 16 classical barriers on the curves, 8 were under 0.1 eV, and the rest were 0.12 to 2.3 eV. So a high barrier or a small cross-section here doesn't show that the real capture is slow."}, "known_error": "A random sample, of 69 levels of 25 defects, was repeated in HSE06 in a cell about twice as large, at one k-point. In gaps over 2 eV the levels moved by 0.3% of the gap on average, the relaxation energies by 1.5% of their mean and the barriers by 5% of theirs. In narrower gaps those were 1.3%, 7% and 27%, the last mostly in a few cases. Cross-sections typically moved under twofold, but at worst by over 10⁵ (in Ge). By the later, fuller set of those repeats, about one in nine distances between the minima, and one in seven Huang–Rhys factors, moved by 10% or more. Searching 26 crossings in all coordinates changed their barriers by about 20% of their mean, and lowered 5 by over 0.1 eV. In a small cell, VASP's HSE06 repeated 172 sums of the two relaxation energies to 0.3% of their mean in the wider gaps, and to 0.5% in the narrower. In one more it ended in another electronic state, and was 55% higher. A barrier that rests on an extended curve is rough. Searching 61 defects again, with three times the random moves, found a lower state at 7 of their 183 stable charges (4%).", "definitions": "Q is the mass-weighted distance along the straight line from the higher charge's minimum (x = 0) to the lower's (x = 1). A charge's relaxation energy is its energy at the other's structure above its own minimum. Its phonon energy is from the cell's curvature along Q about that minimum, and its Huang–Rhys factor counts the phonons in its relaxation. A barrier on the curves is the least classical energy at which the two states meet, with the carrier at its band's edge. Tunnelling or a crossing off the line can make a real activation energy far lower, and a repulsive centre's field adds to it. Marcus's is (released − λ)²/4λ, for the mean relaxation energy λ, where the two are within twofold. A capture is inverted if it releases more than the final charge's relaxation energy. Light's energies are vertical ones, between the level and that band's edge. They're given where they lie in the gap and both charges keep the carrier on the defect, and don't show that it glows. A width is at half height, for a Gaussian. It takes one vibration along the line for all those in the cell, and so is narrower than they would give wherever soft and stiff ones both take part. A cross-section is for direct capture by many phonons alone, into one final structure, and is the coefficient over √(3kT/m), with the density-of-states mass. It leaves out capture through excited or hydrogen-like states, other vibrations, Auger capture and light, so a real one can be far larger. The carrier is taken to be in its band, though many oxides trap holes by themselves. A host's atom between the sites, with an empty site beside it, has sometimes just swung aside by about 1 Å, with its bonds whole. A small v is a vacancy.", "notes_with_values_in_HSE06_unless_they_name_another_method": ["Some of these results are doubtful; see the notes after them."], "band_gap_eV": {"HSE06": 5.3, "DD-r²SCAN": 5.59, "HISS": 6.02, "r²SCAN": 4.36}, "level_above_valence_band_eV": {"HSE06": 3.46, "DD-r²SCAN": 3.42, "HISS": 3.85, "r²SCAN": 2.74}, "distance_between_the_minima_u½Å": {"HSE06": 2.36, "DD-r²SCAN": 2.34, "HISS": 2.34, "r²SCAN": 2.36}, "longest_move_of_an_atom_Å": {"HSE06": 0.29, "DD-r²SCAN": 0.28, "HISS": 0.29, "r²SCAN": 0.29}, "states": [{"charge": 0, "net_spin_μB": 0, "structure_in_HSE06": "One O lies 0.71 Å from a 4-fold site of C, with 2 C at 1.39 Å and 1 Sn at 1.88 Å. One Sn lies 0.34 Å from a 4-fold site of C, with 1 O at 1.88 Å and 6 C at 1.90 to 2.49 Å. Those two atoms are 1.88 Å apart.", "relaxation_energy_eV": {"HSE06": 1.27, "DD-r²SCAN": 1.28, "HISS": 1.6, "r²SCAN": 0.98}, "phonon_energy_meV": {"HSE06": 76, "DD-r²SCAN": 77, "HISS": 82, "r²SCAN": 72}, "Huang_Rhys_factor": {"HSE06": 17.0, "DD-r²SCAN": 17.0, "HISS": 20.0, "r²SCAN": 14.0}}, {"charge": -1, "net_spin_μB": 1, "structure_in_HSE06": "One O lies 0.78 Å from a 4-fold site of C, with 1 C at 1.29 Å and 1 Sn at 1.84 Å. One Sn lies 0.42 Å from a 4-fold site of C, with 1 O at 1.84 Å and 7 C at 1.92 to 2.56 Å. Those two atoms are 1.84 Å apart.", "relaxation_energy_eV": {"HSE06": 1.69, "DD-r²SCAN": 1.8, "HISS": 1.99, "r²SCAN": 1.58}, "phonon_energy_meV": {"HSE06": 59, "DD-r²SCAN": 61, "HISS": 63, "r²SCAN": 58}, "Huang_Rhys_factor": {"HSE06": 29.0, "DD-r²SCAN": 30.0, "HISS": 32.0, "r²SCAN": 27.0}}], "electron_capture": {"reaction": "O_C–Sn_C(0) + e⁻ → O_C–Sn_C(-1)", "centre": "neutral", "energy_released_eV": {"HSE06": 1.84, "DD-r²SCAN": 2.17, "HISS": 2.17, "r²SCAN": 1.62}, "barrier_rests_on_an_extended_curve_in": "r²SCAN", "barrier_on_the_curves_eV": {"HSE06": 0.03, "DD-r²SCAN": "not found, as the level stops moving", "HISS": 0.04, "r²SCAN": 0.0}, "Marcus's_barrier_eV": {"HSE06": 0.02, "DD-r²SCAN": 0.06, "HISS": 0.02, "r²SCAN": 0.02}, "emitted_light_eV": {"HSE06": 0.14, "DD-r²SCAN": 0.37, "HISS": 0.17}, "absorbed_light_that_frees_the_carrier_eV": {"HSE06": 3.11, "DD-r²SCAN": 3.45, "HISS": 3.77, "r²SCAN": 2.6}, "doubts_on_the_cross_section": "With the coupling at O_C–Sn_C(0) instead, HSE06 gives 1.8e-16 cm².", "direct_multiphonon_cross_section_at_300_K_cm²": {"HSE06": 3.9e-15, "HISS": 3.3e-15, "r²SCAN": 2.9e-15}, "its_range_among_the_hybrids_in_decades": 0.1, "in_HSE06": {"coupling_eV_per_u½Å": 0.024, "coupling_taken_at": "O_C–Sn_C(-1)", "Sommerfeld_factor_at_300_K": 1.0, "coefficient_at_300_K_cm³_per_s": 6.6e-08, "cross_section_cm²": {"150 K": 5.4e-15, "450 K": 3.3e-15}, "its_activation_energy_near_300_K_eV": -0.01}}, "hole_capture": {"reaction": "O_C–Sn_C(-1) + h⁺ → O_C–Sn_C(0)", "centre": "attractive", "energy_released_eV": {"HSE06": 3.46, "DD-r²SCAN": 3.42, "HISS": 3.85, "r²SCAN": 2.74}, "barrier_on_the_curves_eV": {"HSE06": "not found, as the level stops moving", "DD-r²SCAN": "not found, as the level stops moving", "HISS": "not found, as the level stops moving", "r²SCAN": "not found, as the level stops moving"}, "Marcus's_barrier_eV": {"HSE06": 0.66, "DD-r²SCAN": 0.57, "HISS": 0.59, "r²SCAN": 0.42}, "emitted_light_eV": {"HSE06": 2.19, "DD-r²SCAN": 2.14, "HISS": 2.25, "r²SCAN": 1.76}, "its_width_at_0_K_eV": {"HSE06": 0.23, "DD-r²SCAN": 0.23, "HISS": 0.31, "r²SCAN": 0.17}, "absorbed_light_that_frees_the_carrier_eV": {"HSE06": 5.15, "DD-r²SCAN": 5.22, "HISS": 5.85, "r²SCAN": 4.32}, "no_cross_section": "The curves give none."}, "agreement_between_methods": {"the_level_lies": {"in the gap's upper half": "HSE06, DD-r²SCAN, HISS and r²SCAN"}, "the_electron's_capture_is": {"inverted": "HSE06, DD-r²SCAN, HISS and r²SCAN"}, "the_hole's_capture_is": {"inverted": "HSE06, DD-r²SCAN, HISS and r²SCAN"}, "range_of_λ_among_the_hybrids_as_percent_of_its_mean": 20}, "atoms_in_HSE06": {"orbital_that_takes_the_carrier": "By Löwdin's projections at x = 0.5 and one k-point, which can make like atoms differ, it has 47% on C1 (mostly p), 15% on O1 (mostly s) and 7% on C2 (mostly p), and 4% on the half of the atoms that is furthest from the defect.", "bonds_and_near_distances_that_change_most_Å_from_0_to_-1": ["C1–O1 1.391 → 1.876", "C8–C1 1.622 → 1.482", "C2–O1 1.391 → 1.292", "C7–C2 1.622 → 1.547", "C6–Sn1 2.494 → 2.557", "C1–Sn1 2.585 → 2.523"], "columns": "atom | place at x = 0, in Å from the defect's middle | move to x = 1, in Å | moments at x = 0 and 1, in μB", "nearest_atoms": ["O1 | 0.35 -0.80 0.35 | 0.24 -0.01 -0.15 | 0.00 0.10", "Sn1 | -0.35 0.80 -0.35 | 0.00 -0.11 0.07 | 0.00 0.03", "C1 | -0.64 -1.22 1.23 | -0.18 0.08 0.15 | 0.00 0.47", "C2 | 1.23 -1.22 -0.64 | 0.12 0.00 -0.12 | 0.00 0.03", "C3 | -1.66 1.88 0.50 | 0.01 -0.01 0.00 | 0.00 0.00", "C4 | 0.50 1.88 -1.66 | -0.03 -0.04 0.04 | 0.00 0.01", "C5 | 1.23 1.01 1.23 | -0.01 0.00 0.04 | 0.00 0.03", "C6 | 1.27 2.67 -0.63 | -0.02 -0.02 0.01 | 0.00 0.00", "C7 | 2.06 -0.10 -1.46 | 0.06 -0.02 -0.06 | 0.00 0.01", "C8 | -1.46 -0.10 2.06 | -0.08 0.01 0.07 | 0.00 0.04"]}, "curves_in_HSE06": {"columns": "x | Q in u½Å | the cell's energy in eV above its own minimum, of O_C–Sn_C(0) | of O_C–Sn_C(-1). Brackets mark a point that the curve leaves out, as one charge's electrons are changing their state there or before it, and a dash one that wasn't obtained.", "points": ["-0.63 | -1.48 | 2.648 | (4.540)", "-0.49 | -1.16 | 1.441 | (3.418)", "-0.35 | -0.82 | 0.630 | (2.634)", "-0.23 | -0.55 | 0.253 | 2.226", "0.00 | 0.00 | 0.000 | 1.693", "0.25 | 0.59 | 0.186 | 1.134", "0.50 | 1.18 | 0.574 | 0.550", "0.75 | 1.77 | 0.961 | 0.142", "1.00 | 2.36 | 1.274 | 0.000", "1.25 | 2.95 | 1.621 | 0.145", "1.51 | 3.55 | 2.166 | 0.606", "1.77 | 4.17 | 3.008 | 1.409", "2.03 | 4.79 | 4.234 | 2.609"]}, "host_crystal": {"primitive_cell_Å": ["0.0000 1.7799 -1.7799", "-1.7799 -1.7799 0.0000", "0.0000 1.7799 1.7799"], "supercell_matrix": [[-3, 0, 3], [-3, 0, -3], [-3, -6, -3]], "nearest_image_Å": 10.7, "means_over_directions_in_r²SCAN": {"optical_permittivity": 5.78, "static_permittivity": 5.78}, "masses_of_one_band_and_valley_in_HSE06": {"electron": {"density_of_states": 0.48, "harmonic_mean": 0.37}, "hole": {"density_of_states": 0.61, "harmonic_mean": 0.33}}}, "notes_on_the_results": {"notes_with_values_in_HSE06_unless_they_name_another_method": ["At the other charge's structure O_C–Sn_C(0) has a lower electronic state than the one whose values are given: by 0.11 eV in HSE06 (net spin 0 μB), 0.21 eV in DD-r²SCAN (net spin 0 μB), 0.21 eV in HISS (net spin 0 μB) and 0.13 eV in r²SCAN (net spin 0 μB).", "This O_C–Sn_C(-1) lies 0.80 eV above the lowest that was found at that charge, which is no longer the defect as it's named. The level between the two charges' lowest states is at 2.66 eV from the valence band's edge.", "In HSE06, DD-r²SCAN, HISS and r²SCAN the level stops moving along the line before it reaches the valence band. An excited state, which an extended curve may follow, or other motions could still take it there, so this doesn't show that holes are captured slowly.", "In DD-r²SCAN the level stops moving along the line before it reaches the conduction band. An excited state, which an extended curve may follow, or other motions could still take it there, so this doesn't show that electrons are captured slowly.", "In DD-r²SCAN the carrier moves to other atoms on the way to the conduction band, and the curves follow it. Its first orbital might still reach the band.", "In r²SCAN the curves leave out one or more points at or between the minima, from where the energy or slope breaks from their trend, so barriers beyond that are less sure."]}, "run_times": ["HSE06 relaxation and search for lower electronic states in our DFT code, 4 runs (216 atoms): 29 to 121 s each on one H100.", "HSE06 in our DFT code: both charges' relaxations, the points of both curves, and the searches for lower electronic states (216 atoms): 259 s on one H100.", "HSE06 relaxation of the perfect supercell, and band edges in the primitive cell, in our DFT code (216 atoms): 13 s on one H100.", "HSE06 electron–phonon couplings with the band edges in our DFT code (216 atoms): 163 s on one H100.", "DD-r²SCAN in our DFT code: both charges' relaxations, the points of both curves, and the searches for lower electronic states (216 atoms): 308 s on one H100.", "DD-r²SCAN relaxation of the perfect supercell, and band edges in the primitive cell, in our DFT code (216 atoms): 15 s on one H100.", "HISS in our DFT code: both charges' relaxations, the points of both curves, and the searches for lower electronic states (216 atoms): 313 s on one H100.", "HISS relaxation of the perfect supercell, and band edges in the primitive cell, in our DFT code (216 atoms): 24 s on one H100.", "r²SCAN in our DFT code: both charges' relaxations, the points of both curves, and the searches for lower electronic states (216 atoms): 1,884 s on 32 vCPUs (AMD EPYC 9755).", "r²SCAN relaxation of the perfect supercell, and band edges in the primitive cell, in our DFT code (216 atoms): 38 s on 32 vCPUs (Intel Xeon)."]}